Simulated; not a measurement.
{"formula": "Y2Ga3Al2", "space_group": "Cmcm", "property": "electric field gradients and quadrupole couplings", "method": {"name": "r²SCAN", "program": "dft", "known_error": "In our tests on 74 crystals, 83 quadrupole couplings of various elements lay typically 10% from the measured ones, and within 25% four times in five, though small ones can be far off."}, "notes": ["The gradients are for atoms at rest. Vzz is the tensor's principal value of largest size. A coupling is the size of eQVzz/h, for the isotope's tabulated quadrupole moment Q (Stone, IAEA, INDC(NDS)-0833, 2021). A site's number counts its element's sites in the structure's order."], "caution": "Some of these results are doubtful; see the notes after them.", "values": {"sites": {"Y1": {"Vzz_1e21_V_per_m2": -1.39, "asymmetry": 0.36}, "Y2": {"Vzz_1e21_V_per_m2": 2.24, "asymmetry": 0.86}, "Ga1": {"Vzz_1e21_V_per_m2": 5.26, "asymmetry": 0.9, "isotope": "69Ga", "quadrupole_coupling_size_MHz": 21.7, "highest_NQR_line_MHz": 12.2}, "Ga2": {"Vzz_1e21_V_per_m2": 3.26, "asymmetry": 0.56, "isotope": "69Ga", "quadrupole_coupling_size_MHz": 13.5, "highest_NQR_line_MHz": 7.1}, "Al": {"Vzz_1e21_V_per_m2": -1.53, "asymmetry": 0.16, "Vzz_axis": "at 18° to its shortest bond (to Ga)", "isotope": "27Al", "quadrupole_coupling_size_MHz": 5.42, "highest_NQR_line_MHz": 1.62}}}, "structure": {"cell": {"a": 4.271, "b": 18.228, "c": 7.204}, "sites": [["Y", "4c", 0, 0.0528, 0.25], ["Y", "4c", 0, 0.8468, 0.25], ["Ga", "4c", 0, 0.2254, 0.25], ["Ga", "8f", 0, 0.441, 0.0748], ["Al", "8f", 0, 0.3128, 0.5587]], "relaxed_in": "r²SCAN", "starting_structure": "a calculated one from the Alexandria database"}, "ground_state": {"method": "r²SCAN", "program": "dft", "energy_above_hull_meV_per_atom": 74, "magnetic_order": "none"}, "notes_on_the_results": {"notes": ["By Löwdin's projections, Al's p orbital along the axis of Vzz holds 0.74 electrons, and the two across it 0.68 each on average. These counts move charge from anions to cations, so they compare only between sites with like neighbours, and to about 0.03 electron. In our tests an imbalance of under 0.2 electron followed the gradient poorly.", "At Y1, Y2, Ga1 and Ga2, a coarser mesh of k-points may change the gradient by up to a quarter, or by 0.04 × 10²¹ V/m² where it is small.", "Where the asymmetry is near 1, Vzz's sign and axis say little."]}, "run_times": {"this_property": ["r²SCAN single point with electric field gradients, 2 runs (14 atoms): 10 s (360 k-points) and 16 s (756 k-points) on 16 vCPUs (AMD EPYC).", "r²SCAN single point (14 atoms, 360 k-points): 15 s on 16 vCPUs (AMD EPYC).", "Together these used 11 vCPU-minutes."]}}